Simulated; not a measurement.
{"formula": "Y2ScMg", "space_group": "Imm2", "property": "Bader charges", "method": {"name": "r²SCAN, with Bader's analysis of the density", "program": "our DFT code", "known_error": "In our tests on over 100 crystals, our DFT code's and VASP's mean charges of an element differed by 0.01 e in the median, and by about 0.3 e at most, in perchlorates, where our DFT code's match a calculation with all the electrons."}, "notes": ["A Bader charge is not an oxidation state: in a salt it's usually smaller, and in an alloy it also counts how the atoms share the space.", "Our own script averages the atoms' charges, and gives any maximum of the density on a bond between two like atoms of a non-metal or metalloid to those atoms.", "Electrons between the atoms, as in an electride, count as an atom's unless the density has a maximum there."], "caution": "Some of these results are doubtful; see the notes after them.", "values": {"mean_charges_e": {"Y": null, "Sc": null, "Mg": -1.18}, "mean_basin_volumes_Å3": {"Y": 25.0, "Sc": 27.5, "Mg": 32.5}, "electrons_outside_the_atoms_per_formula_unit": null}, "structure": {"cell": {"a": 3.764, "b": 5.358, "c": 11.247}, "sites": [["Y", "2a", 0, 0, 0], ["Y", "2b", 0, 0.5, 0.2211], ["Sc", "2a", 0, 0, 0.4537], ["Mg", "2b", 0, 0.5, 0.7375]], "relaxed_in": "r²SCAN", "starting_structure": "a calculated one from the Alexandria database"}, "ground_state": {"method": "r²SCAN", "program": "our DFT code", "energy_above_hull_meV_per_atom": 52, "magnetic_order": "none"}, "notes_on_the_results": {"notes": ["The density has maxima away from the nuclei, whose 0.38 electrons per formula unit belong to no atom.", "Some are so faint that a small change of the density could remove them. Y has +0.80 e with them and about +0.68 without and Sc has −0.04 e with them and about −0.18 without, so these charges are not settled.", "The basins leave out 3% of the cell, where the density is under 0.001 electrons per bohr³ or belongs to no atom."]}, "run_times": {"this_property": ["Our DFT code, r²SCAN single point with Bader charges (4 atoms, 2,000 k-points): 58 s on 4 vCPUs (Intel Xeon)."]}}